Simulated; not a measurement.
{"formula": "CaLaNiO4", "space_group": "I4mm", "property": "plasma frequency and Fermi velocity", "method": {"name": "r²SCAN+U (U = 2.4 eV on Ni)", "program": "The DFT code and BoltzTraP2 26.3.1", "known_error": "In our tests on 28 metals, its plasma frequencies missed the measured ones by 13% in the median and were mostly too high, most of all in the magnets Fe and FeSn, at 1.7 and 2.6 times the measured."}, "notes": ["BoltzTraP2 interpolated the bands from 525 irreducible k-points. The sums over the Fermi surface are at 300 K, without spin–orbit coupling. The plasma frequency is Drude's, unscreened. All electrons are taken to have one mean free path λ, which isn't calculated. Correlations that make electrons heavier are left out.", "These figures depend on the U, and this method can leave a real Mott insulator metallic.", "These are the figures of the magnetic order that is given, and can change much with that order.", "The remaining notes are on the crystal's structure and ground state.", "r²SCAN+U can choose the wrong magnetic order, or give one to a crystal that really has none."], "caution": "The crystal's structure or ground state is in some doubt; see the notes after the results.", "structure": {"cell": {"a": 3.784, "c": 12.099}, "sites": [["Ca", "2a", 0, 0, 0], ["La", "2a", 0, 0, 0.2792], ["Ni", "2a", 0, 0, 0.6318], ["O", "2a", 0, 0, 0.469], ["O", "2a", 0, 0, 0.8058], ["O", "4b", 0, 0.5, 0.1365]], "relaxed_in": "r²SCAN+U (U = 2.4 eV on Ni)", "starting_structure": "a calculated one from the Alexandria database"}, "values": {"plasma_frequency_eV": 2.09, "rms_fermi_velocity_1e5_m_per_s": 4.08, "resistivity_times_mean_free_path_1e-16_ohm_m2": 48.1, "lowest_plasma_frequency_eV": 0.74, "highest_plasma_frequency_eV": 2.5, "resistivity_times_mean_free_path_along_best_axis_1e-16_ohm_m2": 33.7, "resistivity_times_mean_free_path_along_worst_axis_1e-16_ohm_m2": 344, "spin_polarisation_of_current_percent": 100}, "ground_state": {"method": "r²SCAN+U", "program": "dft", "energy_above_hull_meV_per_atom": 38, "magnetic_order": "ferromagnetic", "kind_of_order_is_decided_in_this_method": false}, "notes_on_the_results": {"notes": ["The plasma frequency is 2.50 eV in the ab plane and 0.74 along c, with a root mean square of 2.09.", "The resistivity times λ is 33.7 × 10⁻¹⁶ Ω m² in the ab plane and 344 along c, with a harmonic mean of 48.1.", "The mean plasma frequency is 2.09 eV for the majority spin and 0.00 eV for the minority spin, which add in squares. In these sums the two spins have 0.12 and 0.00 states per eV and atom. With one relaxation time, the current's spin polarisation is 100%, in favour of the majority spin.", "The remaining notes are on the crystal's structure and ground state.", "The magnetic order is undecided, since the lowest states are too close to rank with confidence.", "The Ni ions lie on a symmetry axis and, by a rough count from the net moment, may have their d level partly filled, and no run started from a Jahn–Teller distortion that alternates from ion to ion. So r²SCAN+U could have missed a gap that needs such a distortion, or an order of the orbitals or charges.", "The crystal comes out as a metal with its U, which suits insulators: a U favours moments, and an order of charges or orbitals that would open a gap can be missed."]}, "run_times": {"this_property": ["r²SCAN+U single point with band energies, 5 runs (7 atoms, 972 k-points, spin-polarised): from 16 s (bands at 89 k-points) to 21 s (bands at 525 k-points) on 16 vCPUs (AMD EPYC), summing to 93 s.", "BoltzTraP2, band interpolation and Boltzmann transport, 3 runs (7 atoms, 2 bands): from 3 s (89 irreducible k-points) to 4 s (525 irreducible k-points) on 4 vCPUs (AMD EPYC), summing to 10 s.", "Together these used 25 vCPU-minutes."]}}